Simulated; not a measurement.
{"step": "Ga–O + H₂O → Ga–OH + H–O", "site": "one of the stack's own Ga–O bonds", "place": "0.4 Å into the amorphous Al₂O₃ from interface 1, amorphous In₃GaZn₂O₈ under amorphous Al₂O₃", "stack": "amorphous Al₂O₃ on amorphous In₃GaZn₂O₈", "series": ["the reactions of one bond (at Ga11–O101, one of the stack's own Ga–O bonds) in a stack of amorphous Al₂O₃ on amorphous In₃GaZn₂O₈, by the reagent"], "model": "The clean cell has 270 atoms and is 11.0 × 11.0 Å in the plane. It repeats 15 Å of amorphous In₃GaZn₂O₈ and 12 Å of amorphous Al₂O₃, with no vacuum. The periodic stack has 15 Å of amorphous In₃GaZn₂O₈ and 12 Å of amorphous Al₂O₃, with two abrupt interfaces and no hydrogen. Both glasses were melted and quenched together, with walls to keep their cations from mixing, on the learned potential NEP89, and then annealed on the learned potential PET-MAD, while a restraint kept the layers from polarising along the normal. This one was chosen from 8 that r²SCAN relaxed, by their energies, gaps, built-in fields and odd coordinations. It was quenched as InGaZnO₄, and In then replaced half of the Ga, evenly in depth and on the sites with more neighbours. r²SCAN aged it by keeping whichever of 882 local disturbances lowered it, and relaxed its atoms and its period at a fixed area. The glass rearranged on that replacement, with atoms moving by up to 2.1 Å, so a site may have other neighbours than in the InGaZnO₄ stack. It is one model of many possible local structures.", "method": "Plane-wave PAW DFT in our DFT code, with waves that fade out about a cutoff of 510 eV and end at 561, the one k-point (¼, ¼, ¼) and 0.01 eV of Gaussian smearing. A model of springs sketched routes for this step, with its possible partners and the sides from which they meet. A learned potential followed those, and proposed 2 routes. The meta-GGA r²SCAN took a single point at each one's top, and relaxed the ends of each, with all atoms free in a fixed lattice. It ran a climbing-image nudged elastic band of five inner images on 2 of them, and the one with about the lowest top is given, with a preference for the named bonds and for low ends. The screened hybrid HSE06 then relaxed that route's ends and band again. The values in the double range-separated hybrid HISS are single points on HSE06's structures. The values in r²SCAN+rVV10 and the GGA RPBE are single points on r²SCAN's structures. The periodic images of each stage's fitted dipole are removed by this study's own model of layered dielectrics. Every functional's start, top and end were solved with a search for lower electronic states. This is one step at one site of one model, and another mechanism can be lower. The energies have no vibrations, tunnelling or temperature.", "known_errors": "Against 10 measured activation energies of H₂'s reaction with dangling bonds and of the H's loss, with zero-point terms, HSE06 was 0.35 eV off on average (16% of their size). That missed our marks, but beat predicting no change between like cases. The others' mean misses were: HISS 0.36 eV (17%), r²SCAN 0.39 eV (18%). At the Si and Ge of a channel, its barriers counted from H₂ in the gas were on average 0.33 eV too low (21%), and its energies to free an H atom 0.48 eV too high (18%). Some of the measured barriers count from H₂ dissolved in the oxide, which could move that first error by 0.1 eV (6%) either way. Those are all in Si, SiGe, SiC or SiO₂, and no other material's, passivant's or step's energy was checked. In 162 cases drawn at random, a wider search from another seed found a top over 0.1 eV lower in r²SCAN for 11, by up to 1.05 eV (65% of its barrier). In 124 cases, VASP's r²SCAN barrier on the same structures differed by 0.01 eV on average (0.9%).", "notes": ["In HSE06 the end lies under 0.03 eV below the top, and so is hardly a minimum.", "In r²SCAN an atom over 5 Å away moves by over 0.4 Å between the ends, so the energies may include a change in the stack itself.", "In r²SCAN another route's end, with the products placed otherwise, lies 0.08 eV under this one's, so the barrier from there is that much higher.", "The two paths differ in whether In36–O261, Ga15–O203 and In39–O242 change, so some of the functionals' spread may come from that."], "conventions": "The reaction energy is the end's less the start's. Each is this route's own local minimum, with the reactants or the products side by side, and their lowest form can lie well under it. Atoms keep their numbers in the clean stack, but for added ones and the site's own H, which follow those, and z runs across the layers. Each near atom is given in one periodic image, so a bond may cross the cell's edge. An IAO charge is an atom's charge in our DFT code's intrinsic atomic orbitals.", "bonds_in_HSE06": {"broken": ["Ga11–O101", "Zn43–O85", "O134–Al171", "O271–H273"], "formed": ["Zn43–O104", "O101–H273", "O134–Al179"]}, "barrier_eV": {"HSE06": 0.87, "HISS": 0.81, "r²SCAN": 0.92, "r²SCAN+rVV10": 0.93, "RPBE": 1.02}, "reverse_barrier_eV": {"HSE06": 0.02, "HISS": 0.05, "r²SCAN": 0.04, "r²SCAN+rVV10": 0.05, "RPBE": 0.17}, "reaction_energy_eV": {"HSE06": 0.84, "HISS": 0.76, "r²SCAN": 0.89, "r²SCAN+rVV10": 0.88, "RPBE": 0.85}, "eV over the neutral site alone and H₂O in the gas": {"start": {"HSE06": 0.05, "HISS": -0.06, "r²SCAN": -0.24, "r²SCAN+rVV10": -0.51, "RPBE": 0.77}, "top": {"HSE06": 0.92, "HISS": 0.75, "r²SCAN": 0.68, "r²SCAN+rVV10": 0.43, "RPBE": 1.79}, "end": {"HSE06": 0.89, "HISS": 0.7, "r²SCAN": 0.64, "r²SCAN+rVV10": 0.38, "RPBE": 1.62}}, "agreement_of_the_functionals": {"spread_of_the_barrier": "0.21 eV, or 24% of HSE06's barrier", "all_give_the_reaction_energy_one_sign": true}, "paths": {"HSE06": {"distance_along_it_angstrom": [0.0, 0.47, 0.94, 1.51, 2.0, 2.45, 2.76], "uncorrected_energy_eV": [0.0, 0.02, 0.08, 0.29, 0.63, 0.87, 0.84], "lengths_angstrom": {"Ga11–O101": [1.94, 1.95, 1.97, 2.06, 2.31, 2.51, 2.64], "Ga11–O271": [2.1, 2.1, 2.12, 2.08, 2.03, 1.96, 1.93], "Zn43–O85": [2.16, 2.44, 2.67, 2.77, 2.82, 2.84, 2.88], "Zn43–O104": [2.68, 2.38, 2.21, 2.14, 2.11, 2.09, 2.07], "O101–H273": [2.45, 2.43, 2.34, 1.96, 1.59, 1.16, 1.04], "O134–Al171": [2.08, 2.12, 2.29, 2.45, 2.48, 2.48, 2.5], "O134–Al179": [2.53, 2.45, 2.27, 2.14, 2.1, 2.1, 2.09], "O271–H273": [0.97, 0.97, 0.97, 0.96, 1.0, 1.22, 1.41]}}, "r²SCAN": {"distance_along_it_angstrom": [0.0, 0.55, 1.2, 1.8, 2.36, 2.84, 3.88], "uncorrected_energy_eV": [0.0, 0.04, 0.21, 0.58, 0.92, 0.91, 0.88], "lengths_angstrom": {"Ga11–O101": [1.94, 1.95, 2.0, 2.22, 2.49, 2.63, 2.73], "Ga11–O271": [2.1, 2.12, 2.11, 2.05, 1.97, 1.94, 1.93], "Ga15–O203": [2.68, 2.63, 2.6, 2.59, 2.59, 2.45, 2.15], "In36–O261": [2.37, 2.41, 2.5, 2.55, 2.56, 2.79, 3.4], "In39–O242": [3.54, 3.43, 3.31, 3.28, 3.28, 3.09, 2.44], "Zn43–O85": [2.12, 2.31, 2.54, 2.61, 2.62, 2.76, 2.97], "Zn43–O104": [2.65, 2.41, 2.22, 2.16, 2.14, 2.09, 2.03], "O101–H273": [2.44, 2.4, 2.12, 1.65, 1.14, 1.05, 1.04], "O134–Al171": [2.09, 2.19, 2.44, 2.49, 2.51, 2.55, 2.61], "O134–Al179": [2.53, 2.36, 2.16, 2.1, 2.09, 2.06, 2.02], "O271–H273": [0.97, 0.97, 0.97, 0.99, 1.26, 1.41, 1.44]}}}, "hydrogen's_vibrations_in_r²SCAN": {"moving_atoms_with_all_others_held": ["H273"], "harmonic_modes_per_cm": {"start": [708, 1169, 3451], "top": [793, 1330, 1517], "end": [1078, 1324, 2303]}, "note": "The top's unstable mode needs atoms that are held here, so it isn't among these, and the top's zero-point term keeps a mode too many.", "zero_point_energy_to_add_eV": {"barrier": {"H": -0.105, "D": -0.074}, "reverse_barrier": {"H": -0.066, "D": -0.047}, "reaction_energy": {"H": -0.039, "D": -0.027}}}, "rates": {"about": "Estimates as (kT/h) exp(−barrier/kT), with any zero-point term above, and with no entropy or tunnelling. They are for atoms that already lie as at that end, so the supply of a reactant isn't in them. A barrier under 0.15 eV has none, nor has a path with no top between its ends, or an end that is held or that lies over a dip. The isotope ratio is from the harmonic partition functions of the modes above. An error of 0.1 eV is a factor of 18 at 125 °C, and of 6 at 400 °C.", "forward at 125 °C": {"log10_per_second": {"HSE06": 3.2, "HISS": 4.0, "r²SCAN": 2.6, "r²SCAN+rVV10": 2.5, "RPBE": 1.3}, "spread_in_decades": 2.7, "rate_over_that_with_D_for_every_moving_H": 2.5}, "forward at 400 °C": {"log10_per_second": {"HSE06": 7.4, "HISS": 7.9, "r²SCAN": 7.0, "r²SCAN+rVV10": 7.0, "RPBE": 6.3}, "spread_in_decades": 1.6, "rate_over_that_with_D_for_every_moving_H": 1.6}}, "electrons_in_HSE06": {"gap of amorphous In₃GaZn₂O₈, eV": 2.26, "start": {"iao_charges": {"O271": -0.66, "H272": 0.38, "H273": 0.39, "Ga11": 1.11, "O101": -0.88}}, "top": {"iao_charges": {"O271": -0.76, "H272": 0.38, "H273": 0.38, "Ga11": 1.1, "O101": -0.85}}, "end": {"iao_charges": {"O271": -0.81, "H272": 0.37, "H273": 0.39, "Ga11": 1.09, "O101": -0.81}}}, "ends_in_HSE06": {"start": [{"atom": "O271", "bonds_angstrom": {"H273": 0.969, "H272": 0.988, "Ga11": 2.098}, "bond_angles_degrees": [110.3, 121.2, 122.0]}, {"atom": "H272", "bonds_angstrom": {"O271": 0.988}}, {"atom": "H273", "bonds_angstrom": {"O271": 0.969}}, {"atom": "Ga11", "bonds_angstrom": {"O193": 1.839, "O216": 1.9, "O101": 1.941, "O106": 1.945, "O271": 2.098}}, {"atom": "O101", "bonds_angstrom": {"Al178": 1.755, "Al164": 1.767, "Ga11": 1.941}, "bond_angles_degrees": [99.3, 118.6, 142.0]}], "end": [{"atom": "O271", "bonds_angstrom": {"H272": 0.975, "Ga11": 1.929}, "bond_angles_degrees": [117.8]}, {"atom": "H272", "bonds_angstrom": {"O271": 0.975}}, {"atom": "H273", "bonds_angstrom": {"O101": 1.038}}, {"atom": "Ga11", "bonds_angstrom": {"O193": 1.788, "O216": 1.844, "O106": 1.898, "O271": 1.929}, "bond_angles_degrees": [82.8, 88.9, 106.0, 109.3, 137.0, 142.9]}, {"atom": "O101", "bonds_angstrom": {"H273": 1.038, "Al178": 1.802, "Al164": 1.804}, "bond_angles_degrees": [105.6, 107.2, 144.5]}]}, "near_atoms_in_HSE06_angstrom": {"start": {"H273": [-1.13, 0.02, -0.25], "O101": [1.06, 0.32, 0.8], "O271": [-0.59, -0.06, -1.05], "H272": [-1.17, -0.01, -1.85], "Ga11": [1.41, 0.56, -1.09], "Al178": [1.85, -1.23, 1.04], "Al164": [0.21, 1.6, 1.68], "O264": [1.97, -1.76, -0.62], "O240": [-1.32, 2.22, 0.95], "O61": [-2.23, -0.17, 1.42], "O216": [1.17, 2.45, -1.1], "Al168": [-2.6, -1.79, 0.86], "Zn44": [1.19, -1.99, -2.66], "O137": [-0.21, 0.78, 3.15], "O193": [1.25, -0.14, -2.78], "O262": [1.12, -2.46, 2.06], "O83": [-3.08, -1.36, -0.85], "O106": [3.27, 1.1, -0.87], "Al172": [-3.13, 1.33, 1.2], "O215": [1.34, 2.94, 1.94], "O253": [-2.27, 0.13, -3.05], "In12": [-1.92, -2.88, -1.71], "O204": [-3.39, 1.56, -0.6], "O122": [3.55, -0.95, 1.5], "Ga8": [-3.6, 0.16, -1.78], "O246": [-1.53, 2.92, -2.52], "Al179": [2.91, 2.84, -1.07], "Ga18": [-1.47, 1.65, -3.83], "Zn43": [1.6, 0.39, -4.51], "O85": [0.17, 2.0, -4.69], "O134": [5.21, 3.11, -0.03], "O104": [1.71, -2.19, -5.23], "Al171": [5.41, 2.35, 1.89]}, "top, those over 0.1 Å from the start": {"H273": [0.0, 0.0, 0.0], "O101": [0.75, 0.23, 0.85], "O271": [-0.23, -0.14, -1.19], "H272": [-1.01, 0.09, -1.74], "Ga11": [1.49, 0.76, -1.49], "Al164": [0.1, 1.64, 1.75], "O61": [-2.36, -0.14, 1.54], "O216": [1.26, 2.57, -1.22], "Zn44": [1.05, -1.95, -2.4], "O137": [-0.28, 0.86, 3.25], "O193": [1.65, -0.25, -2.96], "O122": [3.46, -0.88, 1.49], "Al179": [3.09, 2.9, -1.04], "Zn43": [1.9, -0.18, -4.75], "O134": [5.02, 3.18, -0.27], "O104": [1.76, -2.18, -5.36], "Al171": [5.36, 2.31, 2.02]}, "end, those over 0.1 Å from the start": {"H273": [0.08, 0.0, 0.13], "O101": [0.73, 0.22, 0.9], "O271": [-0.19, -0.12, -1.25], "H272": [-0.93, 0.07, -1.85], "Ga11": [1.48, 0.79, -1.56], "Al164": [0.08, 1.66, 1.77], "O264": [1.94, -1.84, -0.55], "O61": [-2.36, -0.13, 1.55], "O216": [1.26, 2.59, -1.26], "Zn44": [1.02, -1.92, -2.37], "O137": [-0.29, 0.87, 3.27], "O193": [1.77, -0.28, -2.97], "O106": [3.19, 1.11, -0.8], "O122": [3.46, -0.88, 1.5], "Al179": [3.1, 2.9, -1.05], "Ga18": [-1.46, 1.75, -3.82], "Zn43": [1.92, -0.21, -4.77], "O134": [5.02, 3.18, -0.28], "O104": [1.77, -2.19, -5.38], "Al171": [5.36, 2.31, 2.03]}}, "other_routes_in_r²SCAN": ["Its top lies 0.08 eV under the given one's."], "run_times": ["r²SCAN relaxation in our DFT code (270 atoms): 64 s on 16 vCPUs (AMD EPYC).", "r²SCAN single point with a search for lower states in our DFT code, 4 runs (270 to 273 atoms): 129 to 322 s each on 16 vCPUs (AMD EPYC, Intel Xeon).", "sketches of the reaction's routes from a model of springs: 3 s on 2 vCPUs (AMD EPYC).", "searches for saddles and their ends with a learned potential, and not DFT (273 atoms): 41 s on one shared H100.", "r²SCAN single point in our DFT code, 2 runs (273 atoms): 55 to 69 s each on 16 vCPUs (Intel Xeon).", "r²SCAN relaxation of a reaction's end in our DFT code, 4 runs (273 atoms): 107 to 343 s each on 16 vCPUs (AMD EPYC, Intel Xeon).", "r²SCAN elastic band in our DFT code, 2 runs (273 atoms): 696 to 975 s each on 16 vCPUs (AMD EPYC, Intel Xeon).", "HSE06 relaxation in our DFT code (270 atoms): 32 s on one H200.", "HSE06 single point with a search for lower states in our DFT code (270 atoms): 598 s on 32 vCPUs (AMD EPYC).", "HSE06 relaxation of a reaction's end in our DFT code, 2 runs (273 atoms): 21 to 27 s each on one H200.", "HSE06 elastic band in our DFT code (273 atoms): 87 s on one H200.", "HSE06 single point with a search for lower states in our DFT code, 3 runs (273 atoms): 36 to 38 s each on one H200.", "HISS single point with a search for lower states in our DFT code, 3 runs (273 atoms): 55 to 72 s each on one H200.", "HISS single point with a search for lower states in our DFT code (270 atoms): 909 s on 32 vCPUs (Intel Xeon).", "RPBE single point with a search for lower states in our DFT code, 4 runs (270 to 273 atoms): 106 to 142 s each on 16 vCPUs (AMD EPYC, Intel Xeon).", "r²SCAN+rVV10 single point with a search for lower states in our DFT code, 4 runs (270 to 273 atoms): 130 to 229 s each on 16 vCPUs (AMD EPYC, Intel Xeon).", "r²SCAN displacements of hydrogen in our DFT code, 3 runs (273 atoms): 171 to 527 s each on 16 vCPUs (AMD EPYC, Intel Xeon)."]}